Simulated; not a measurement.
{"formula": "YNiAl", "space_group": "Pbcm", "property": "plasma frequency and Fermi velocity", "method": {"name": "r²SCAN", "program": "The DFT code and BoltzTraP2 26.3.1", "known_error": "In our tests on 28 metals, its plasma frequencies missed the measured ones by 13% in the median and were mostly too high, most of all in the magnets Fe and FeSn, at 1.7 and 2.6 times the measured."}, "notes": ["BoltzTraP2 interpolated the bands from 1053 irreducible k-points. The sums over the Fermi surface are at 300 K, without spin–orbit coupling. The plasma frequency is Drude's, unscreened. All electrons are taken to have one mean free path λ, which isn't calculated. Correlations that make electrons heavier are left out."], "caution": "The crystal's structure or ground state is in some doubt; see the notes after the results.", "structure": {"cell": {"a": 5.43, "b": 7.594, "c": 5.302}, "sites": [["Y", "4d", 0.1477, 0.0987, 0.25], ["Ni", "4d", 0.3617, 0.4672, 0.25], ["Al", "4c", 0.6226, 0.25, 0]], "relaxed_in": "r²SCAN", "starting_structure": "a calculated one from the Alexandria database"}, "values": {"plasma_frequency_eV": 3.15, "rms_fermi_velocity_1e5_m_per_s": 3.2, "resistivity_times_mean_free_path_1e-16_ohm_m2": 17.4, "lowest_plasma_frequency_eV": 2.86, "highest_plasma_frequency_eV": 3.28, "resistivity_times_mean_free_path_along_best_axis_1e-16_ohm_m2": 15.8, "resistivity_times_mean_free_path_along_worst_axis_1e-16_ohm_m2": 20.8}, "ground_state": {"method": "r²SCAN", "program": "dft", "energy_above_hull_meV_per_atom": 17, "magnetic_order": "none"}, "notes_on_the_results": {"notes": ["The plasma frequency is 3.28 eV along c, 3.27 along b and 2.86 along a, with a root mean square of 3.15. On their own k-mesh, these sums have 0.68 states per eV and atom at the Fermi level.", "The resistivity times λ is 15.8 × 10⁻¹⁶ Ω m² along c, 16.3 along b and 20.8 along a, with a harmonic mean of 17.4.", "The remaining notes are on the crystal's structure and ground state.", "The crystal lies 17 meV per atom above another structure of this formula, one built by analogy with a form of YNiGa, in space group Pnma.", "Another structure of this formula, one from the Materials Project in space group P-62m, lies 8 meV per atom below the crystal."]}, "run_times": {"this_property": ["r²SCAN single point with band energies, 7 runs (12 atoms, 216 k-points): from 5 s (bands at 72 k-points) to 98 s (bands at 1,053 k-points) on 16 vCPUs, summing to 2.9 min.", "BoltzTraP2, band interpolation and Boltzmann transport, 4 runs (12 atoms, 8 bands): from 2 s (72 irreducible k-points) to 8 s (1,053 irreducible k-points) on 4 vCPUs (AMD EPYC), summing to 16 s.", "Together these used 48 vCPU-minutes."]}}